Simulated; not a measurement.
{"material": "amorphous Sc₂O₃", "defect": "N in place of O", "method": "These results are calculated by density functional theory, in the hybrid HSE06 unless a key names another functional. The film is modelled by 6 periodic cells, with no surface, which were chosen from 11 for a low energy and a wide gap. First the learned potential PET-MAD-S 1.6 quenched them from the melt at about 300 K/ps, with springs to keep hot anions from pairing. r²SCAN then aged each by keeping whichever of over 100 local disturbances lowered it, and r²SCAN+rVV10 relaxed it to zero stress. Plain r²SCAN then relaxed its atoms once more. Each site is a random O atom of a cell. The film only relaxes about the defect, and isn't melted or annealed with it, so an impurity that was there during growth may be bonded otherwise. Our plane-wave PAW DFT code relaxed each charge at fixed volume and spin, first in r²SCAN (500 eV) from distorted starts and from the neighbouring charges' structures, and then in HSE06 (450 eV) from the best of those, at Γ. Spin–orbit coupling and zero-point motion are left out. Charged cells have Kumagai and Oba's correction, and vertical levels that of Gake et al., both in our own code, with the film's dielectric constants from perturbation theory in r²SCAN, at Γ in one to three of its cells.", "known_error": "In our tests, mostly on vacancies, H and main-group guests in oxides and nitrides, a site's thermodynamic level in HSE06 moved by 0.05 eV in VASP at the same structures (root mean square), by 0.2 in a cell four times as large, and by 0.2 with 60% more starts, which moved a mean of six sites by 0.1. Most hardly moved, and a few by 1 eV or more. Those starts moved HSE06's vertical levels by 0.4 eV, and formation energies in both HSE06 and r²SCAN by 0.2, apart from two sites in Si₃N₄. Where we compared them, HSE06's gaps of such cells lay from about 1.5 eV under measured ones (SiO₂ and AlN) to about 1 over (Nb₂O₅), so whether a level near an edge is in a real film's gap isn't settled.", "check_against_measurements": "In HSE06, eleven vertical levels in amorphous oxides were 0.9 eV from measured absorption, photoemission and detrapping energies (root mean square), which misses our bar of 0.6, though an absorption also has the attraction that these leave out. The error in a change was 1.2 eV, against 2.1 for predicting none. HSE06's thermodynamic levels in two silicate glasses failed against redox potentials in melts: under 80% of pairs were in order, and changes were worse than predicting none. A melt compensates each charge and these cells don't, and the errors follow the defect's charge, by about 1 eV for each unit.", "definitions": "A level is the Fermi level at which two relaxed charges are equal in energy, whatever barrier lies between them. A vertical level keeps the atoms of its first charge, and has no attraction between electron and hole. Each method's edges are its own highest filled and lowest empty levels of the same cell with nothing added. They can be tail states, and they and the film's own traps can lie on the miscoordinated atoms that a fast quench leaves. U is the level at which a charge gains an electron less that at which it loses one. It is given only at sites where every carrier is on or beside the defect, so its mean needn't be the difference of the mean levels. A carrier counts as spread if under about half of it lies in a sphere of 15 atoms' volume. So small a cell can't hold a shallow, hydrogen-like state. A state with no unpaired electron is spin-restricted. Each method has its own state of each charge, which is the lowest that it found, except that one with a spread carrier has to be 0.7 eV lower to count, and one with a carrier trapped elsewhere 0.5 eV. Charges that weren't tried can be lower, as the film itself can trap further carriers. A bond is any contact within 0.45 Å of the covalent radii's sum that no third atom bridges at over 80°. Formation energies have the Fermi level at the method's own valence edge, and exchange atoms with N₂ molecules and O₂ molecules. They leave out what the glass itself gained, where undoing the defect shows a gain. An atom's spin or share is that in its Voronoi cell.", "charges_tried": ["+1", "0", "−1"], "site": "1 of 6", "place_angstrom": [3.43, 5.86, 6.79], "bonds_of_the_O_that_was_there_in_r2scan": "Sc at 2.07, Sc at 2.08, Sc at 2.16, Sc at 2.21 Å", "the_host_cells_atoms_by_number_of_bonds_in_r2scan": {"O": {"3": 4, "4": 51, "5": 8}, "Sc": {"5": 5, "6": 28, "7": 9}}, "structure_before_relaxing_made_from_the_r2scan_host": {"lattice_angstrom": [[10.587, -0.174, -0.213], [-0.176, 10.63, -0.289], [-0.214, -0.291, 10.99]], "positions_angstrom": {"O1": [7.48, 3.01, 3.2], "O2": [3.32, 0.96, 7.5], "O3": [-0.55, 3.0, 2.89], "O4": [5.88, 6.0, 7.72], "O5": [9.11, 4.94, 4.16], "O6": [10.63, 7.21, -0.68], "O7": [1.96, 3.74, 3.18], "O8": [6.01, 0.62, 4.4], "O9": [0.87, 6.06, 4.44], "O10": [5.99, 0.37, 7.21], "O11": [0.23, 1.88, 7.98], "O12": [7.01, 1.21, 1.12], "O13": [8.42, 7.66, 8.18], "O14": [2.43, 4.16, 0.59], "O15": [3.97, 6.04, 3.98], "O16": [9.09, 2.67, 5.72], "O17": [1.48, 0.94, 2.59], "O18": [4.4, 0.67, 1.98], "O19": [3.49, 9.2, 10.51], "O20": [4.55, 3.31, 3.71], "O21": [0.5, -0.66, 5.64], "O22": [2.6, 6.56, 9.96], "O23": [5.33, 4.01, 9.64], "O24": [2.89, 8.97, 2.22], "O25": [9.31, 7.38, 5.75], "O26": [5.19, 6.77, 10.14], "O27": [-0.22, 4.79, 1.1], "O28": [3.44, 3.02, 5.84], "O29": [7.9, 5.2, 9.62], "O30": [2.44, 8.06, 5.37], "O31": [6.29, 8.31, 6.71], "O32": [7.9, 6.44, 2.11], "O33": [9.21, 9.9, 1.28], "O34": [9.3, -0.58, 9.27], "O35": [10.46, 4.31, 9.16], "O36": [2.51, 6.45, 1.64], "O37": [7.63, 8.29, 3.86], "O38": [5.74, 8.94, 1.67], "O39": [5.2, 6.13, 1.6], "O40": [1.0, 9.9, 7.99], "O41": [2.87, 3.74, 8.76], "O42": [10.04, 1.95, 0.08], "O43": [3.47, 8.77, 7.67], "O44": [2.17, 1.66, -0.06], "O45": [3.41, 0.31, 4.92], "O46": [8.41, 10.31, 6.4], "O47": [7.67, 4.02, 0.64], "O48": [0.85, 4.42, 6.59], "O49": [7.68, 2.36, 9.05], "O50": [4.76, 1.13, 10.14], "O51": [6.19, 9.74, 9.3], "O52": [4.94, 3.3, 1.1], "O53": [5.1, 8.5, 4.46], "O54": [0.17, 8.19, 3.0], "O55": [0.59, 7.31, 7.88], "O56": [0.76, 9.56, 10.6], "O57": [7.57, 7.7, 10.86], "O58": [9.23, 0.4, 3.84], "O59": [1.06, 2.11, 5.28], "O60": [6.05, 3.31, 6.33], "O61": [6.46, 5.66, 4.92], "O62": [8.41, 4.9, 7.05], "Sc63": [0.43, 0.69, 9.72], "Sc64": [6.79, 9.69, 5.19], "Sc65": [2.12, 2.69, 7.25], "Sc66": [1.84, 8.38, 9.21], "Sc67": [9.62, 8.96, -0.51], "Sc68": [0.35, 4.0, 4.53], "Sc69": [4.34, 7.64, 6.19], "Sc70": [6.87, 6.0, 0.25], "Sc71": [2.42, 10.6, 0.84], "Sc72": [9.07, 3.46, 10.37], "Sc73": [7.63, 3.8, 5.05], "Sc74": [2.07, 7.37, 3.38], "Sc75": [7.68, 0.33, 8.44], "Sc76": [1.48, 6.38, 6.34], "Sc77": [4.59, -0.18, 8.61], "Sc78": [3.7, 4.7, 2.22], "Sc79": [9.48, 6.92, 3.88], "Sc80": [7.75, 8.57, 1.82], "Sc81": [3.38, 2.72, 10.42], "Sc82": [9.91, 3.48, 7.35], "Sc83": [4.92, 1.54, 5.99], "Sc84": [3.99, 7.6, 0.64], "Sc85": [2.63, 2.05, 4.07], "Sc86": [4.37, 9.93, 3.23], "Sc87": [5.88, 6.88, 3.39], "Sc88": [9.96, 0.89, 5.66], "Sc89": [6.76, 4.19, 8.17], "Sc90": [5.75, 2.14, 2.66], "Sc91": [8.86, 1.32, 2.06], "Sc92": [9.84, 8.84, 7.05], "Sc93": [1.0, 2.92, 1.47], "Sc94": [9.56, 6.1, 8.72], "Sc95": [1.3, 5.83, 0.1], "Sc96": [4.56, 4.62, 5.35], "Sc97": [8.75, 4.43, 2.25], "Sc98": [5.46, 10.43, 0.2], "Sc99": [2.15, 9.95, 6.21], "Sc100": [6.19, 2.47, 10.73], "Sc101": [4.03, 5.48, 8.83], "Sc102": [7.51, 6.69, 6.39], "Sc103": [6.52, 7.75, 8.96], "Sc104": [0.09, 10.14, 3.21], "N105": [3.43, 5.86, 6.79]}}, "gap_in_hse06_ev": 5.59, "gap_in_r2scan_ev": 4.3, "levels": [{"charges": "+1/0", "above_valence_edge_in_hse06_ev": 2.69, "below_conduction_edge_in_hse06_ev": 2.9, "above_valence_edge_in_r2scan_ev": 1.8}, {"charges": "0/−1", "above_valence_edge_in_hse06_ev": 1.83, "below_conduction_edge_in_hse06_ev": 3.76, "above_valence_edge_in_r2scan_ev": 1.1}, {"charges": "+1/−1", "above_valence_edge_in_hse06_ev": 2.26, "below_conduction_edge_in_hse06_ev": 3.33, "above_valence_edge_in_r2scan_ev": 1.45}], "vertical_levels": [{"from_charge": "0", "to_charge": "+1", "above_valence_edge_in_hse06_ev": 0.05, "below_conduction_edge_in_hse06_ev": 5.54}, {"from_charge": "0", "to_charge": "−1", "above_valence_edge_in_hse06_ev": 3.05, "below_conduction_edge_in_hse06_ev": 2.54}, {"from_charge": "−1", "to_charge": "0", "above_valence_edge_in_hse06_ev": 0.68, "below_conduction_edge_in_hse06_ev": 4.91}], "u_by_charge_in_hse06_ev": {"0": -0.85}, "gained_by_the_glass_itself_in_hse06_ev": 0.02, "states_in_hse06": [{"charge": "+1", "unpaired_electrons": 0, "carriers": "on or beside the defect", "lowest_of_the_charges_tried_at_fermi_levels": "below 2.26 eV", "formation_energy_in_hse06_ev": 3.0, "formation_energy_in_r2scan_ev": 3.79, "correction_included_in_hse06_ev": 0.07, "bonds_of_the_added_N": "O at 1.51, Sc at 2.13, Sc at 2.18, Sc at 2.20, Sc at 2.37 Å", "new_bonds_between_anions": ["O4–N105 at 1.51 Å"], "unpaired_electrons_tried_in_either_method": [0, 2], "starts": {"HSE06": 1, "r²SCAN": 15}, "largest_force_ev_per_angstrom": 0.029, "relaxed_positions_of_atoms_that_moved_over_0.15_angstrom": {"O4": [4.89, 5.81, 7.21], "O6": [10.41, 7.16, -0.52], "O13": [8.47, 7.72, 7.96], "O22": [2.49, 6.58, 10.06], "O23": [5.22, 3.93, 9.51], "O24": [3.05, 8.9, 2.2], "O25": [9.77, 7.22, 5.72], "O29": [7.45, 5.65, 9.29], "O31": [6.29, 8.05, 6.8], "O33": [9.2, 9.96, 1.43], "O35": [10.25, 4.39, 9.12], "O37": [7.73, 8.08, 4.15], "O38": [5.88, 9.03, 1.79], "O41": [2.67, 3.65, 8.86], "O42": [10.2, 1.97, -0.15], "O47": [7.68, 4.19, 0.45], "O55": [0.6, 7.34, 8.05], "O58": [9.11, 0.28, 4.07], "O62": [8.27, 4.93, 6.94], "Sc67": [9.69, 9.05, -0.35], "Sc76": [1.25, 6.49, 6.3], "Sc79": [9.66, 6.86, 3.8], "Sc91": [8.61, 1.3, 2.47], "Sc94": [9.45, 6.21, 8.8], "Sc101": [3.76, 5.37, 8.96], "Sc102": [7.76, 6.82, 6.11], "N105": [3.41, 5.73, 6.89]}}, {"charge": "0", "unpaired_electrons": 1, "carriers": "on or beside the defect", "formation_energy_in_hse06_ev": 5.69, "formation_energy_in_r2scan_ev": 5.59, "bonds_of_the_added_N": "Sc at 2.14, Sc at 2.16, Sc at 2.20, Sc at 2.21 Å", "atoms_with_most_spin": [{"atom": "N105", "spin": 0.74}, {"atom": "O4", "spin": 0.16, "from_the_added_atom_angstrom": 2.4, "bonds": "Sc at 2.10, Sc at 2.26, Sc at 2.26, Sc at 2.29, Sc at 2.68 Å"}], "unpaired_electrons_tried_in_either_method": [1], "starts": {"HSE06": 1, "r²SCAN": 12}, "largest_force_ev_per_angstrom": 0.022, "relaxed_positions_of_atoms_that_moved_over_0.15_angstrom": {"O42": [10.17, 2.04, -0.15], "O58": [9.15, 0.35, 4.03], "Sc91": [8.64, 1.33, 2.4]}}, {"charge": "−1", "unpaired_electrons": 0, "lowest_of_the_charges_tried_at_fermi_levels": "above 2.26 eV", "formation_energy_in_hse06_ev": 7.52, "formation_energy_in_r2scan_ev": 6.7, "correction_included_in_hse06_ev": 0.09, "bonds_of_the_added_N": "Sc at 2.06, Sc at 2.06, Sc at 2.10, Sc at 2.13 Å", "unpaired_electrons_tried_in_either_method": [0], "starts": {"HSE06": 1, "r²SCAN": 8}, "largest_force_ev_per_angstrom": 0.008, "relaxed_positions_of_atoms_that_moved_over_0.15_angstrom": {"O1": [7.39, 3.12, 3.24], "O4": [6.03, 6.02, 7.83]}}]}